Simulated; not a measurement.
{"formula": "Y2(SeO3)3", "space_group": "P6_3/m", "property": "band gap", "method": {"name": "HSE06, without phonons or spin–orbit coupling, but for the values that name the coupling", "program": "dft"}, "caution": "The crystal's structure or ground state is in some doubt; see the notes after the results.", "values": {"band_gap_eV": 6.22, "gap_type": "indirect", "valence_top_at": "H", "conduction_bottom_at": "Γ", "least_direct_gap_eV": 6.35, "least_direct_gap_at": "M", "band_gap_with_spin_orbit_eV": 6.21}, "structure": {"cell": {"a": 8.57, "c": 8.173}, "sites": [["Y", "4f", "1/3", "2/3", 0.0388], ["Se", "6h", 0.297, 0.0279, 0.25], ["O", "6h", 0.1403, 0.4916, 0.25], ["O", "12i", 0.1503, 0.7334, 0.5884]], "relaxed_in": "r²SCAN", "starting_structure": "a guess, made by putting other elements into another crystal's structure, and relaxing or resizing it with learned potentials"}, "ground_state": {"method": "r²SCAN", "program": "dft", "energy_above_hull_meV_per_atom": 48, "band_gap_eV": 5.17, "magnetic_order": "none"}, "notes_on_the_results": {"notes": ["The gap with spin–orbit coupling is HSE06's, less the 0.01 eV that the coupling takes from the gap in r²SCAN on this structure.", "The remaining notes are on the crystal's structure and ground state.", "The crystal lies 48 meV per atom above another structure of this formula, one built by analogy with a form of Ho₂Se₃O₉, in space group P-1."], "on_the_method": {"known_error": "In our tests on 19 crystals other than halides to which it gave over 6 eV, HSE06 missed the measured gap, mostly an edge of absorption, by 0.65 eV on average, and was usually too narrow."}}, "run_times": {"this_property": ["HSE06 single point with band energies (28 atoms, 3×3×3 k-mesh, bands at 4 k-points): 44 s on 16 vCPUs (AMD EPYC).", "r²SCAN+SOC single point with band energies (28 atoms, 3×3×3 k-mesh, with a search for the band edges over many further k-points): 20 s on 16 vCPUs (AMD EPYC).", "Together these used 17 vCPU-minutes.", "Of these, the runs added for a study of the band edges with spin–orbit coupling (methods run: r²SCAN+SOC) used 5.3 vCPU-minutes.", "A calculation may also rest on runs that weren't added for it."]}}